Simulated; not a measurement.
{"formula": "La3Si6N11", "space_group": "P4bm", "property": "elastic stiffness", "method": {"name": "r²SCAN, from the stresses under strains of about 1% with the atoms relaxed, at 0 K", "program": "dft", "known_error": "In our tests of r²SCAN on semiconductors and insulators without moments, the bulk modulus was typically 6% from the measured one (167 crystals), and the shear modulus 4%, mostly too high (57)."}, "notes": ["The constants are the independent ones, in Voigt's notation, with x along a and y in the plane of a and b.", "The first three moduli are a polycrystal's, as Hill's means of Reuss's and Voigt's bounds, and they give the sound speeds and the Debye temperature. The hydrostatic bulk modulus is a single crystal's, in the limit of zero pressure. The minimum conductivity is Cahill's estimate of what vibrations alone would carry in the same solid fully disordered, at high temperature, and isn't the crystal's.", "An elastically stable crystal can still have unstable vibrations.", "The remaining notes are on the crystal's structure and ground state.", "The gap in r²SCAN is typically 20 to 30% too narrow, by our tests."], "structure": {"cell": {"a": 10.197, "c": 4.85}, "sites": [["La", "2a", 0, 0, 0], ["La", "4c", 0.181, 0.681, 0.0132], ["Si", "4c", 0.3833, 0.8833, 0.0442], ["Si", "8d", 0.0783, 0.2094, 0.5344], ["N", "2b", 0.5, 0, 0.0696], ["N", "4c", 0.3463, 0.8463, 0.6981], ["N", "8d", 0.0744, 0.233, 0.1817], ["N", "8d", 0.0799, 0.822, 0.6406]], "relaxed_in": "r²SCAN", "starting_structure": "a measured one from the Crystallography Open Database"}, "values": {"bulk_modulus_GPa": 163, "shear_modulus_GPa": 104, "young_modulus_GPa": 258, "poisson_ratio": 0.24, "elastically_stable": true, "elastic_constants_GPa": {"C11": 316, "C12": 134, "C13": 75.8, "C33": 275, "C44": 91.6, "C66": 141}, "density_g_per_cm3": 4.87, "hydrostatic_bulk_modulus_GPa": 161, "bulk_modulus_bounds_GPa": [161, 164], "shear_modulus_bounds_GPa": [103, 106], "universal_anisotropy_index": 0.19, "bulk_over_shear_modulus": 1.56, "young_moduli_along_x_y_z_GPa": [251, 251, 249], "linear_compressibilities_along_x_y_z_per_TPa": [1.77, 1.77, 2.66], "longitudinal_sound_speed_km_per_s": 7.87, "transverse_sound_speed_km_per_s": 4.63, "mean_sound_speed_km_per_s": 5.13, "debye_temperature_K": 657, "minimum_lattice_thermal_conductivity_W_per_m_K": 1.8}, "ground_state": {"method": "r²SCAN", "program": "dft", "energy_above_hull_meV_per_atom": 0, "magnetic_order": "none"}, "run_times": {"this_property": ["r²SCAN relaxation in a fixed cell for the elastic constants, 5 runs (40 atoms, 32 k-points): from 19 s (1 step) to 41 s (5 steps) on 16 vCPUs (AMD EPYC), summing to 2.8 min."]}}